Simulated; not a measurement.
{"formula": "LaMgCu4", "space_group": "F-43m", "property": "Bader charges", "method": {"name": "r²SCAN, with Bader's analysis of the density", "program": "our DFT code", "known_error": "In our tests on over 100 crystals, our DFT code's and VASP's mean charges of an element differed by 0.01 e in the median, and by about 0.3 e at most, in perchlorates, where our DFT code's match a calculation with all the electrons."}, "notes": ["A Bader charge is not an oxidation state: in a salt it's usually smaller, and in an alloy it also counts how the atoms share the space.", "Our own script averages the atoms' charges, and gives any maximum of the density on a bond between two like atoms of a non-metal or metalloid to those atoms.", "Electrons between the atoms, as in an electride, count as an atom's unless the density has a maximum there."], "values": {"mean_charges_e": {"La": 1.22, "Mg": 1.47, "Cu": -0.67}, "mean_basin_volumes_Å3": {"La": 21.3, "Mg": 6.9, "Cu": 17.6}}, "structure": {"cell": {"a": 7.338}, "sites": [["La", "4a", 0, 0, 0], ["Mg", "4c", 0.25, 0.25, 0.25], ["Cu", "16e", 0.6221, 0.6221, 0.6221]], "relaxed_in": "r²SCAN", "starting_structure": "a calculated one from the Alexandria database"}, "ground_state": {"method": "r²SCAN", "program": "our DFT code", "energy_above_hull_meV_per_atom": 23, "magnetic_order": "none"}, "run_times": {"this_property": ["Our DFT code, r²SCAN single point with Bader charges (6 atoms, 1,024 k-points): 13 s on 4 vCPUs (AMD EPYC)."]}}